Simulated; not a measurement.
{"formula": "Li3Sr2NbN4", "space_group": "Pnnm", "property": "elastic stiffness", "method": {"name": "r²SCAN, from the stresses under strains of about 1% with the atoms relaxed, at 0 K", "program": "dft", "known_error": "In our tests of r²SCAN on semiconductors and insulators without moments, the bulk modulus was typically 6% from the measured one (167 crystals), and the shear modulus 4%, mostly too high (57)."}, "notes": ["The constants are the independent ones, in Voigt's notation, with x along a and y in the plane of a and b.", "The first three moduli are a polycrystal's, as Hill's means of Reuss's and Voigt's bounds, and they give the sound speeds and the Debye temperature. The hydrostatic bulk modulus is a single crystal's, in the limit of zero pressure. The minimum conductivity is Cahill's estimate of what vibrations alone would carry in the same solid fully disordered, at high temperature, and isn't the crystal's.", "An elastically stable crystal can still have unstable vibrations.", "The remaining notes are on the crystal's structure and ground state.", "The gap in r²SCAN is typically 20 to 30% too narrow, by our tests."], "structure": {"cell": {"a": 8.688, "b": 8.96, "c": 6.982}, "sites": [["Li", "4g", 0.2036, 0.4208, 0], ["Li", "8h", 0.0198, 0.3658, 0.2397], ["Sr", "4e", 0, 0, 0.2602], ["Sr", "4g", 0.2403, 0.7518, 0], ["Nb", "4g", 0.2864, 0.1368, 0], ["N", "4g", 0.0743, 0.2211, 0], ["N", "4g", 0.4538, 0.2822, 0], ["N", "8h", 0.1975, 0.5189, 0.2649]], "relaxed_in": "r²SCAN", "starting_structure": "a calculated one from the Materials Project"}, "values": {"bulk_modulus_GPa": 91.8, "shear_modulus_GPa": 54.2, "young_modulus_GPa": 136, "poisson_ratio": 0.25, "elastically_stable": true, "elastic_constants_GPa": {"C11": 180, "C12": 52.3, "C13": 67.0, "C22": 169, "C23": 45.4, "C33": 151, "C44": 43.6, "C55": 64.3, "C66": 54.5}, "density_g_per_cm3": 4.22, "hydrostatic_bulk_modulus_GPa": 91.4, "bulk_modulus_bounds_GPa": [91.4, 92.2], "shear_modulus_bounds_GPa": [53.6, 54.9], "universal_anisotropy_index": 0.13, "bulk_over_shear_modulus": 1.69, "young_moduli_along_x_y_z_GPa": [144, 149, 122], "linear_compressibilities_along_x_y_z_per_TPa": [2.87, 3.9, 4.17], "longitudinal_sound_speed_km_per_s": 6.24, "transverse_sound_speed_km_per_s": 3.59, "mean_sound_speed_km_per_s": 3.98, "debye_temperature_K": 497, "minimum_lattice_thermal_conductivity_W_per_m_K": 1.3}, "ground_state": {"method": "r²SCAN", "program": "dft", "energy_above_hull_meV_per_atom": 0, "magnetic_order": "none"}, "run_times": {"this_property": ["r²SCAN relaxation in a fixed cell for the elastic constants, 7 runs (40 atoms, 54 k-points): from 16 s (4 steps) to 40 s (5 steps) on 16 vCPUs (AMD EPYC), summing to 3.4 min."]}}